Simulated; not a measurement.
{"formula": "Cs3TiTe3", "space_group": "C2/m", "property": "magnetic ordering temperature, exchange couplings and magnons", "method": {"name": "r²SCAN linear response, with a classical Monte Carlo", "program": "The DFT code and UppASD 6.0.2"}, "notes": ["These values belong to the calculated collinear order, which may well not be the real one, and another order would have others.", "The spins are turned slightly, with all the electrons free to relax, and the energy is mapped on E = −Σ J e·e over pairs of unit vectors, so a positive J favours parallel spins.", "The model leaves out anisotropy, which can hold a collinear order against a small gain.", "The Curie–Weiss temperature is much rougher than an ordering temperature, and can have the wrong sign where couplings compete.", "A coupling's neighbours are the number of such pairs that an atom of its first site has, on average.", "With the same couplings, quantum spins S would have mean-field and Curie–Weiss temperatures (S + 1)/S times as large as these classical ones.", "The values leave out spin–orbit coupling.", "The remaining notes are on the crystal's structure and ground state.", "Without a U, the gap in r²SCAN+rVV10 of a compound with moments on an open d shell can be several times too narrow.", "r²SCAN+rVV10 can choose the wrong magnetic order, or give one to a crystal that really has none."], "caution": "Some of these results are doubtful; see the notes after them.", "values": {"neel_temperature_K": null, "mean_field_temperature_K": null, "curie_weiss_temperature_K": -379, "model_keeps_the_order": false, "magnon_bandwidth_meV": null, "mean_spins_by_hirshfeld_partitioning_μB": {"Ti": 0.5}, "chief_couplings": [{"pair": "Ti–Ti", "distance_Å": 3.1, "neighbours": 1, "spins": "opposed", "J_meV": -96.9}, {"pair": "Ti–Ti", "distance_Å": 8.07, "neighbours": 2, "spins": "opposed", "J_meV": -0.11}, {"pair": "Ti–Ti", "distance_Å": 8.14, "neighbours": 1, "spins": "opposed", "J_meV": -0.1}, {"pair": "Ti–Ti", "distance_Å": 8.54, "neighbours": 4, "spins": "parallel", "J_meV": -0.12}]}, "structure": {"cell": {"a": 9.661, "b": 14.089, "c": 9.614, "beta": 107.54}, "sites": [["Cs", "4g", 0, 0.1599, 0], ["Cs", "4h", 0, 0.3011, 0.5], ["Cs", "4i", 0.3887, 0, 0.1301], ["Ti", "4i", 0.1343, 0, 0.6376], ["Te", "4i", 0.1452, 0, 0.3613], ["Te", "8j", 0.2292, 0.3485, 0.2228]], "relaxed_in": "r²SCAN+rVV10", "starting_structure": "a calculated one from the Alexandria database"}, "ground_state": {"method": "r²SCAN+rVV10", "program": "dft", "energy_above_hull_meV_per_atom": 0, "magnetic_order": "antiferromagnetic"}, "notes_on_the_results": {"notes": ["The state that began with all its spins parallel has moments of quite other sizes, and lies 26 meV per spin above this order in r²SCAN+rVV10, which is far less than in the model. So its spins don't follow the model, and none of these values can be relied on.", "In this calculation it is an insulator. The spins of Ti are given the atoms' own moments, by Hirshfeld's partitioning, since the DFT code's figure for the moment that turns with each is much smaller, or of the other sign. The magnons depend on that choice, and are rough.", "All of one atom's couplings add up to: Ti +96.9 meV. In such a sum each counts as positive where it favours this order. The model fades them out between 7 and 14 Å, and each sum is of the faded ones, though the chief couplings are given whole. In the model, parallel spins lie 97 meV per spin above this order, with the structure held.", "Cooling periodic samples in UppASD finds nothing that counts as another order, but minimising the model's energy in our own scripts finds a coplanar state, such as a spiral, 0.06 meV per spin below this order. That gain is 0.1% of that state's energy. In that state the Ti–Ti pairs at 8.07 Å that are opposed in this order have a mean cosine of +1.00, and the Ti–Ti pairs at 8.54 Å that are parallel in this order have a mean cosine of −1.00.", "In a classical Monte Carlo (UppASD) it is disordered even at a twenty-fifth of the 375 K of mean field, so no ordering temperature or magnons are given. Its couplings of over a twentieth of the strongest join the spins only into small groups.", "The response is on a k-mesh of 45 points, with a smearing of 0.05 eV."]}, "run_times": {"this_property": ["r²SCAN single point (14 atoms, 24 k-points, spin-polarised, light settings): 64 s on 4 vCPUs (Intel Xeon).", "r²SCAN single point with exchange couplings (14 atoms, 45 k-points, spin-polarised): 7.5 min on 16 vCPUs (Intel Xeon).", "UppASD, classical Heisenberg Monte Carlo temperature scan with the model's ground state and spin waves (2 spins and 34 couplings per cell, supercells of some thousands of spins): 44 s on 2 vCPUs (AMD EPYC).", "Together these used 2.1 vCPU-hours."]}}